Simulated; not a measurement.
{"formula": "Hf4AlC2Te", "space_group": "P-6m2", "property": "relaxed structure and formation energy", "method": {"name": "r²SCAN", "program": "dft", "known_error": "On alloys and other crystals with few anions or none in our tests, it missed measured formation enthalpies by 0.05 eV per atom and volumes by 1.5% on average. Its competing phases and elements may have used any of our builds. Put on one zero, their energies agreed within 0.13 meV per atom in nine of ten, but about one magnetic run in fifty ended in another state."}, "notes": ["A learned potential took the relaxation's first steps, and DFT finished it. No distortion of lower symmetry was looked for, except any that an order of spins or orbitals brings, so the crystal may be unstable against one.", "The values with spin–orbit coupling rest on a further run, with no atom moved. All the others leave it out.", "The hull is built from a list of measured and predicted phases of these elements, in the same method. Most of those were relaxed by a learned potential and then loosely by DFT, which in a few left the potential's cell as it was.", "In our tests the cohesive energies of 22 transition metals missed by 0.4 eV per atom on average, and a compound carries its elements' errors in proportion.", "The states at the Fermi level are averaged over about 0.1 eV.", "A label such as Hf1 counts that element's sites, in the structure's order.", "Our list of phases has no other structure of this formula, so none was compared."], "values": {"formation_energy_eV_per_atom": -0.815, "energy_above_hull_meV_per_atom": 65, "cohesive_energy_eV_per_atom": 6.63, "band_gap_eV": 0.0, "states_at_fermi_level_per_eV_per_atom": 0.16, "unenhanced_sommerfeld_coefficient_mJ_per_K2_per_mol_of_atoms": 0.38, "density_g_per_cm3": 10.86, "volume_Å3_per_atom": 17.05, "magnetic_order": "none", "formation_energy_with_spin_orbit_eV_per_atom": -0.814, "band_gap_with_spin_orbit_eV": 0.0, "states_at_fermi_level_with_spin_orbit_per_eV_per_atom": 0.16, "dimensions_of_bonding": 3, "is_polar": false, "nearest_neighbours_Å": {"Hf–C": 2.29, "Hf–Te": 2.92, "Hf–Al": 3.01}, "neighbours": {"Hf1": "3 C at 2.29 Å, 3 Te at 2.92 Å and 9 Hf (3 at 3.10 and 6 at 3.39 Å) [HfC₃Te₃ octahedron, angles 71 to 96°]", "Hf2": "3 C at 2.30 Å, 3 Al at 3.01 Å and 9 Hf (3 at 3.10 and 6 at 3.39 Å)", "Al": "6 Hf at 3.01 Å", "C": "6 Hf (3 at 2.29 and 3 at 2.30 Å)", "Te": "6 Hf at 2.92 Å and 6 Te at 3.39 Å"}, "shortest_distances_of_other_pairs_Å": {"Al–Al": 3.39}, "lowest_mixture_of_other_formulas": [{"formula": "Hf6C5", "space_group": "C2/m", "share_of_atoms": 0.55, "formation_energy_eV_per_atom": -1.04, "structure_is_from": "Alexandria"}, {"formula": "HfTe2", "space_group": "P-3m1", "share_of_atoms": 0.188, "formation_energy_eV_per_atom": -0.994, "structure_is_from": "the Materials Project"}, {"formula": "Hf4Al3", "space_group": "P6/mmm", "share_of_atoms": 0.149, "formation_energy_eV_per_atom": -0.446, "structure_is_from": "the Materials Project"}, {"formula": "Hf6Al7", "space_group": "R-3m", "share_of_atoms": 0.114, "formation_energy_eV_per_atom": -0.489, "structure_is_from": "Alexandria"}], "energy_above_that_mixture_meV_per_atom": 65}, "structure": {"cell": {"a": 3.388, "c": 13.724}, "sites": [["Hf", "2g", 0, 0, 0.3425], ["Hf", "2h", "1/3", "2/3", 0.1669], ["Al", "1a", 0, 0, 0], ["C", "2i", "2/3", "1/3", 0.2555], ["Te", "1d", "1/3", "2/3", 0.5]], "relaxed_in": "r²SCAN", "before_relaxation": {"source": "a calculated one from the Open Quantum Materials Database", "space_group": "P-6m2", "cell": {"a": 3.39, "c": 13.78}, "sites": [["Hf", "2g", 0, 0, 0.3417], ["Hf", "2h", "1/3", "2/3", 0.1663], ["Al", "1a", 0, 0, 0], ["C", "2i", "2/3", "1/3", 0.2543], ["Te", "1d", "1/3", "2/3", 0.5]]}}, "notes_on_the_results": {"notes": ["Through its 3 C and 3 Te, Hf1 shares a face with 1 Hf, edges with 9 Hf, and corners with 9 Hf (Hf–C/Te–Hf 141 to 180°). Through its 3 C, Hf2 shares edges with 3 Hf, and corners with 9 Hf (Hf–C–Hf 95 to 180°). That count leaves out Al.", "The formation energy is relative to hcp Hf, fcc Al, graphite and trigonal Te.", "No lower state came from starting with parallel spins."]}, "run_times": {"relaxation_and_ground_state": ["The learned potential PET-MAD, first guess at the structure, which DFT may not use (8 atoms): 12 s on 4 vCPUs (AMD EPYC).", "r²SCAN single point, 5 runs (8 atoms): from 10 s (363 k-points, light settings) to 23 s (900 k-points) on 4 vCPUs (AMD EPYC), summing to 76 s.", "r²SCAN relaxation (8 atoms, 363 k-points, 5 steps): 19 s on 4 vCPUs (AMD EPYC).", "r²SCAN single point with band energies (8 atoms, 432 k-points, bands at 144 k-points): 31 s on 4 vCPUs (AMD EPYC).", "r²SCAN single point with density of states (8 atoms, 243 k-points, 1,944-point k-mesh for the density of states): 27 s on 4 vCPUs (Intel Xeon).", "r²SCAN+SOC single point with density of states (8 atoms, 243 k-points, 1,944-point k-mesh for the density of states): 29 s on 16 vCPUs (AMD EPYC).", "Together these used 19 vCPU-minutes."]}}